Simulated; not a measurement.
{"property": "capture of carriers at a defect's level", "host": "monoclinic HfO₂", "formula": "HfO2", "space_group": "P2_1/c", "defect": "F on a site of O next to Sr on a site of Hf", "symbol": "F_O–Sr_Hf", "level": "(0/-1)", "lies_on": "site 2 of O's 2 kinds (3 Hf at a mean 2.08 Å in the crystal)", "series": ["Capture at the levels of F_O–Sr_Hf in monoclinic HfO₂", "Capture at the (0/-1) level of F_O in monoclinic HfO₂, alone and with a neighbouring defect", "Capture at the (0/-1) level of Sr_Hf in monoclinic HfO₂, alone and with a neighbouring defect"], "method": "Every value is calculated by DFT, and not measured, in our plane-wave PAW DFT code. Each is under its method's name: the screened hybrid HSE06; DD-r²SCAN, which is r²SCAN with a share of 1/ε∞ = 0.22 of unscreened exact exchange; the middle-range hybrid HISS; or plain r²SCAN, whose gap is too narrow. The cell has 144 sites, on r²SCAN's lattice, with one mean-value k-point and smooth cutoffs centred on 510 eV (HSE06 and HISS) and 570 eV (DD-r²SCAN and r²SCAN). Each charge's start came from a search of many sites, shapes and spins in r²SCAN and HSE06, on an earlier build. HSE06 relaxed those starts. To find two states that a downhill path joins, one charge's structure is then given the other charge and relaxed. Each method relaxed both states at those spins, and followed each along the line through the minima, with closed shells kept unpolarised. Lower electronic states were searched for at both minima's structures, and not at the other points. The points take a looser SCF tolerance than the default, which moved a test's energy by under 0.2 meV. Where the carrier leaves its orbital on the defect, the difference of the two curves is extended as a straight line. Levels have Kumagai and Oba's correction (Phys. Rev. B 89, 195205), and count from that method's own band edges. The ions beyond the cell are added, as a second vibration that a point charge displaces, to the relaxation energies, Huang–Rhys factors, light, barriers and cross-sections. Cross-sections follow Alkauskas, Yan and Van de Walle (Phys. Rev. B 90, 075202), on each method's anharmonic curves. All take HSE06's electron–phonon coupling with the bands within 26 meV of the edge, uncorrected for the cell's charge, and a point charge's Sommerfeld factor at HSE06's harmonic mean mass. That analysis is by our own code. There is no spin–orbit coupling, dispersion term, vibrational entropy or narrowing of the gap by vibrations.", "lab_check": {"result": "This kind missed most of the marks that were set before it was compared with measurements. Only its levels passed. The figures are HSE06's, mostly for Si, Ge and GaN, and no gate oxide or silicon nitride was checked.", "levels": "Passed in HSE06 and DD-r²SCAN, and missed in the other two. 55 of 57 were found, and missed by 0.13 eV on average (10% of the gap), and by up to 0.67. DD-r²SCAN's missed by 0.13, HISS's by 0.18 and r²SCAN's by 0.28. Differences within a host missed by 0.14 eV, which is 90% of their mean size, though those over 0.2 eV had the right sign in 93% of pairs. The only three in oxides (Ga₂O₃ and ZnO) were all about 0.4 eV too shallow (34 to 71% of their depth). HSE06's gaps of GaN and AlN are 8% too narrow, and the other hybrids' 5 to 16% too wide. Oxides' gaps may be further off.", "relaxation_energies": "Missed. 20 were too large by 0.17 eV on average (53% of the measured mean), as an offset and not a factor, and the other hybrids' were larger still. In GaN about 0.07 eV of that comes from how the measured ones are defined. Changes within a host were good to 28%, and those over 0.1 eV had the right sign in 96% of pairs. Ten phonon energies were 37% too low, largely as they leave out the ions beyond the cell.", "light": "Missed. All 16 energies were too low, by 0.45 eV on average (17%; DD-r²SCAN's missed by 12% and HISS's by 11%) and by up to 1.3 in ZnO, though changes over 0.2 eV within a host all had the right sign. Ten widths in GaN were within 11% on average, but their order was unreliable.", "cross_sections": "Missed badly. 30 of 44 got a value. The 16 that release under three times their relaxation energy were off by a median factor of 10, and by up to 10⁵. The other 14 were off by a median factor of about 6,000, and by up to 10¹⁰ or more, nearly all too low, as were all 7 at attractive centres.", "barriers": "Missed. The cross-sections' own had a value for only 11, which missed by 0.02 eV on average, or as much as their size. Of the 16 classical barriers on the curves, 8 were under 0.1 eV, and the rest were 0.12 to 2.3 eV. So a high barrier or a small cross-section here doesn't show that the real capture is slow."}, "known_error": "A random sample, of 69 levels of 25 defects, was repeated in HSE06 in a cell about twice as large, at one k-point. In gaps over 2 eV the levels moved by 0.3% of the gap on average, the relaxation energies by 1.5% of their mean and the barriers by 5% of theirs. In narrower gaps those were 1.3%, 7% and 27%, the last mostly in a few cases. Cross-sections typically moved under twofold, but at worst by over 10⁵ (in Ge). By the later, fuller set of those repeats, about one in nine distances between the minima, and one in seven Huang–Rhys factors, moved by 10% or more. Searching 26 crossings in all coordinates changed their barriers by about 20% of their mean, and lowered 5 by over 0.1 eV. In a small cell, VASP's HSE06 repeated 172 sums of the two relaxation energies to 0.3% of their mean in the wider gaps, and to 0.5% in the narrower. In one more it ended in another electronic state, and was 55% higher. A barrier that rests on an extended curve is rough. Searching 61 defects again, with three times the random moves, found a lower state at 7 of their 183 stable charges (4%).", "definitions": "Q is the mass-weighted distance along the straight line from the higher charge's minimum (x = 0) to the lower's (x = 1). A charge's relaxation energy is its energy at the other's structure above its own minimum. Its phonon energy is from the cell's curvature along Q about that minimum, and its Huang–Rhys factor counts the phonons in its relaxation. A barrier on the curves is the least classical energy at which the two states meet, with the carrier at its band's edge. Tunnelling or a crossing off the line can make a real activation energy far lower, and a repulsive centre's field adds to it. Marcus's is (released − λ)²/4λ, for the mean relaxation energy λ, where the two are within twofold. A capture is inverted if it releases more than the final charge's relaxation energy. Light's energies are vertical ones, between the level and that band's edge. They're given where they lie in the gap and both charges keep the carrier on the defect, and don't show that it glows. A width is at half height, for a Gaussian. It takes one vibration along the line for all those in the cell, and so is narrower than they would give wherever soft and stiff ones both take part. A cross-section is for direct capture by many phonons alone, into one final structure, and is the coefficient over √(3kT/m), with the density-of-states mass. It leaves out capture through excited or hydrogen-like states, other vibrations, Auger capture and light, so a real one can be far larger. The carrier is taken to be in its band, though many oxides trap holes by themselves. A host's atom between the sites, with an empty site beside it, has sometimes just swung aside by about 1 Å, with its bonds whole. A small v is a vacancy.", "notes_with_values_in_HSE06_unless_they_name_another_method": ["In this host HSE06 traps a hole with no defect, about 0.11 eV from its band's edge. So a defect binds one only by as much as its level is deeper than that.", "Some of these results are doubtful; see the notes after them."], "band_gap_eV": {"HSE06": 5.72, "DD-r²SCAN": 6.58, "HISS": 6.58, "r²SCAN": 4.59}, "level_above_valence_band_eV": {"HSE06": 0.94, "DD-r²SCAN": 1.39, "HISS": 1.4, "r²SCAN": 0.29}, "distance_between_the_minima_u½Å": {"HSE06": 3.63, "DD-r²SCAN": 3.6, "HISS": 3.54, "r²SCAN": 3.47}, "longest_move_of_an_atom_Å": {"HSE06": 0.23, "DD-r²SCAN": 0.24, "HISS": 0.23, "r²SCAN": 0.21}, "part_of_each_relaxation_energy_from_ions_beyond_the_cell_eV": 0.28, "states": [{"charge": 0, "net_spin_μB": 1, "structure_in_HSE06": "One F lies on a 3-fold site of O, with 2 Hf at 2.07 to 2.21 Å, 1 Sr at 2.29 Å and 3 O at 2.43 to 2.66 Å. One Sr lies on a 7-fold site of Hf, with 1 F at 2.29 Å and 6 O at 2.30 to 2.46 Å. Those two atoms are 2.29 Å apart.", "relaxation_is_a_rough_one_from_an_extended_curve_in": "HSE06, DD-r²SCAN and r²SCAN", "relaxation_energy_eV": {"HSE06": 1.26, "DD-r²SCAN": 1.37, "HISS": 1.43, "r²SCAN": 0.9}, "phonon_energy_meV": {"HSE06": 27, "DD-r²SCAN": 28, "HISS": 30, "r²SCAN": 24}, "Huang_Rhys_factor": {"HSE06": 39.0, "DD-r²SCAN": 42.0, "HISS": 42.0, "r²SCAN": 30.0}}, {"charge": -1, "net_spin_μB": 0, "structure_in_HSE06": "One F lies on a 3-fold site of O, with 2 Hf at 2.07 to 2.20 Å, 1 Sr at 2.30 Å and 3 O at 2.43 to 2.66 Å. One Sr lies on a 7-fold site of Hf, with 6 O at 2.26 to 2.44 Å and 1 F at 2.30 Å. Those two atoms are 2.30 Å apart.", "relaxation_energy_eV": {"HSE06": 1.65, "DD-r²SCAN": 1.69, "HISS": 1.76, "r²SCAN": 1.4}, "phonon_energy_meV": {"HSE06": 29, "DD-r²SCAN": 29, "HISS": 30, "r²SCAN": 27}, "Huang_Rhys_factor": {"HSE06": 51.0, "DD-r²SCAN": 51.0, "HISS": 52.0, "r²SCAN": 44.0}}], "electron_capture": {"reaction": "F_O–Sr_Hf(0) + e⁻ → F_O–Sr_Hf(-1)", "centre": "neutral", "energy_released_eV": {"HSE06": 4.78, "DD-r²SCAN": 5.19, "HISS": 5.18, "r²SCAN": 4.3}, "Marcus's_barrier_eV": {"HSE06": 1.91, "DD-r²SCAN": 2.19, "HISS": 2.01, "r²SCAN": 2.14}, "emitted_light_eV": {"HSE06": 3.13, "DD-r²SCAN": 3.5, "HISS": 3.42, "r²SCAN": 2.9}, "its_width_at_0_K_eV": {"HSE06": 0.62, "DD-r²SCAN": 0.63, "HISS": 0.65, "r²SCAN": 0.59}, "direct_multiphonon_cross_section_at_300_K_cm²": {"HSE06": "under 1e-24", "DD-r²SCAN": "under 1e-24", "HISS": "under 1e-24", "r²SCAN": "under 1e-24"}, "in_HSE06": {"coupling_eV_per_u½Å": 0.018, "coupling_taken_at": "F_O–Sr_Hf(0)", "Sommerfeld_factor_at_300_K": 1.0}}, "hole_capture": {"reaction": "F_O–Sr_Hf(-1) + h⁺ → F_O–Sr_Hf(0)", "centre": "attractive", "energy_released_eV": {"HSE06": 0.94, "DD-r²SCAN": 1.39, "HISS": 1.4, "r²SCAN": 0.29}, "barrier_rests_on_an_extended_curve_in": "HSE06, DD-r²SCAN and r²SCAN", "barrier_on_the_curves_eV": {"HSE06": 0.02, "DD-r²SCAN": 0.0, "HISS": 0.0}, "Marcus's_barrier_eV": {"HSE06": 0.05, "DD-r²SCAN": 0.0, "HISS": 0.01, "r²SCAN": 0.16}, "absorbed_light_that_frees_the_carrier_eV": {"HSE06": 2.59, "DD-r²SCAN": 3.08, "HISS": 3.15, "r²SCAN": 1.69}, "doubts_on_the_cross_section": "A value over 1.4e-14 cm² passes what s-wave scattering allows at 300 K, so it only shows that the capture is very fast.", "direct_multiphonon_cross_section_at_300_K_cm²": {"HSE06": 2.2e-14, "DD-r²SCAN": 5.2e-14, "HISS": 5.2e-14, "r²SCAN": 6.1e-16}, "its_range_among_the_hybrids_in_decades": 0.4, "in_HSE06": {"coupling_eV_per_u½Å": 0.0088, "coupling_taken_at": "F_O–Sr_Hf(0)", "Sommerfeld_factor_at_300_K": 15.0, "coefficient_at_300_K_cm³_per_s": 1.5e-07, "cross_section_cm²": {"150 K": 4.1e-14, "450 K": 1.5e-14}, "its_activation_energy_near_300_K_eV": -0.02}}, "agreement_between_methods": {"the_level_lies": {"in the gap's lower half": "HSE06, DD-r²SCAN, HISS and r²SCAN"}, "the_lower_barrier_on_the_curves_is": {"the hole's": "HSE06, DD-r²SCAN, HISS and r²SCAN"}, "the_electron's_capture_is": {"inverted": "HSE06, DD-r²SCAN, HISS and r²SCAN"}, "the_hole's_capture_is": {"not inverted": "HSE06, HISS and r²SCAN", "inverted": "DD-r²SCAN"}, "range_of_λ_among_the_hybrids_as_percent_of_its_mean": 9}, "atoms_in_HSE06": {"orbital_that_takes_the_carrier": "By Löwdin's projections at x = 0.5 and one k-point, which can make like atoms differ, it has 48% on O2 (mostly p) and 32% on O10 (mostly p), and 7% on the half of the atoms that is furthest from the defect.", "bonds_and_near_distances_that_change_most_Å_from_0_to_-1": ["O2–O10 2.09 → 2.42", "O12–Hf4 2.108 → 2.246", "Hf5–O10 2.188 → 2.070", "O2–Sr1 2.361 → 2.260", "Hf3–O11 2.073 → 2.163", "Hf4–O2 2.034 → 1.945", "Hf3–O2 2.103 → 2.028"], "columns": "atom | place at x = 0, in Å from the defect's middle | move to x = 1, in Å | moments at x = 0 and 1, in μB | Bader charges likewise", "nearest_atoms": ["F1 | 0.59 0.92 -0.35 | -0.01 0.01 -0.01 | 0.00 0.00 | -0.81 -0.81", "Sr1 | -0.59 -0.92 0.35 | -0.08 0.04 0.00 | 0.03 0.00 | 1.61 1.60", "Hf1 | 2.37 1.93 -0.06 | 0.00 -0.02 -0.01 | 0.00 0.00 | 2.77 2.77", "Hf2 | -0.26 1.46 -2.32 | -0.01 0.00 0.00 | 0.00 0.00 | 2.78 2.77", "O1 | -1.45 -2.39 -1.20 | -0.01 0.00 -0.01 | 0.00 0.00 | -1.40 -1.40", "O2 | 1.57 -1.80 0.71 | -0.23 -0.04 -0.01 | 0.53 0.00 | -1.03 -1.35", "O3 | -1.88 -2.45 1.63 | -0.03 0.00 0.01 | 0.00 0.00 | -1.40 -1.39", "O4 | 0.16 -0.06 2.44 | 0.00 0.01 0.00 | 0.00 0.00 | -1.35 -1.35", "O5 | 1.52 2.50 -1.95 | 0.00 0.00 -0.01 | 0.00 0.00 | -1.37 -1.37", "O6 | -2.32 0.43 1.45 | -0.05 0.03 0.02 | 0.01 0.00 | -1.40 -1.41", "O7 | -1.79 0.37 -1.37 | -0.03 0.02 -0.02 | 0.00 0.00 | -1.40 -1.40", "O8 | 1.08 3.33 0.65 | 0.01 0.00 -0.01 | 0.00 0.00 | -1.36 -1.36", "O9 | 0.93 -0.10 -2.92 | 0.00 0.00 0.00 | 0.00 0.00 | -1.37 -1.37", "Hf3 | 1.81 -1.12 2.68 | 0.00 -0.06 -0.12 | 0.00 0.00 | 2.74 2.75", "Hf4 | 2.29 -3.48 -0.18 | -0.02 0.12 0.10 | 0.00 0.00 | 2.76 2.75", "O10 | 3.40 -2.26 1.59 | 0.13 -0.06 0.01 | 0.38 0.00 | -1.17 -1.41", "O11 | 2.49 0.31 4.01 | 0.00 -0.02 -0.04 | 0.00 0.00 | -1.40 -1.41", "O12 | 3.35 -4.92 -1.30 | 0.00 0.01 0.02 | 0.00 0.00 | -1.41 -1.41", "Hf5 | 4.03 -3.81 3.00 | 0.01 0.03 -0.02 | 0.02 0.00 | 2.77 2.76"]}, "curves_in_HSE06": {"columns": "x | Q in u½Å | the cell's energy in eV above its own minimum, of F_O–Sr_Hf(0) | of F_O–Sr_Hf(-1). Brackets mark a point that the curve leaves out, as one charge's electrons are changing their state there or before it, and a dash one that wasn't obtained.", "points": ["-1.34 | -4.84 | 2.619 | (8.018)", "-1.01 | -3.66 | 1.420 | 5.906", "-0.68 | -2.48 | 0.619 | 4.058", "-0.35 | -1.29 | 0.159 | 2.564", "0.00 | 0.00 | 0.000 | 1.361", "0.25 | 0.91 | 0.070 | 0.753", "0.50 | 1.81 | 0.268 | 0.330", "0.75 | 2.72 | 0.565 | 0.081", "1.00 | 3.63 | (0.793) | 0.000", "1.33 | 4.81 | (0.923) | 0.136", "1.69 | 6.12 | (1.364) | 0.597", "2.06 | 7.45 | (2.143) | 1.399", "2.44 | 8.86 | (3.317) | 2.601"]}, "host_crystal": {"primitive_cell_Å": ["5.1136 0.0000 -0.0068", "0.0000 5.1816 0.0000", "-0.8647 0.0000 5.2237"], "supercell_matrix": [[-1, 2, -1], [1, 2, 1], [2, -1, -1]], "nearest_image_Å": 12.4, "means_over_directions_in_r²SCAN": {"optical_permittivity": 4.55, "static_permittivity": 17.6, "mean_longitudinal_optical_phonon_meV": 83}, "masses_of_one_band_and_valley_in_HSE06": {"electron": {"density_of_states": 1.6, "harmonic_mean": 1.3}, "hole": {"density_of_states": 3.1, "harmonic_mean": 2.7}}}, "notes_on_the_results": {"notes_with_values_in_HSE06_unless_they_name_another_method": ["F_O–Sr_Hf(0) is never the lowest charge (a negative U), by at least 0.11 eV: +1 and -1 are equal at 1.05 eV from the valence band's edge."]}, "run_times": ["HSE06 relaxation and search for lower electronic states in our DFT code, 3 runs (144 atoms): 29 to 40 s each on one H100.", "HSE06 in our DFT code: both charges' relaxations, the points of both curves, and the searches for lower electronic states (144 atoms): 241 s on one H100.", "HSE06 relaxation of the perfect supercell, and band edges in the primitive cell, in our DFT code (144 atoms): 19 s on one H200.", "HSE06 electron–phonon couplings with the band edges in our DFT code (144 atoms): 125 s on one H100.", "DD-r²SCAN in our DFT code: both charges' relaxations, the points of both curves, and the searches for lower electronic states (144 atoms): 344 s on one H100.", "DD-r²SCAN relaxation of the perfect supercell, and band edges in the primitive cell, in our DFT code (144 atoms): 26 s on one H200.", "HISS in our DFT code: both charges' relaxations, the points of both curves, and the searches for lower electronic states (144 atoms): 283 s on one H100.", "HISS relaxation of the perfect supercell, and band edges in the primitive cell, in our DFT code (144 atoms): 49 s on one H200.", "r²SCAN in our DFT code: both charges' relaxations, the points of both curves, and the searches for lower electronic states (144 atoms): 1,502 s on 32 vCPUs (Intel Xeon 6975P-C).", "r²SCAN relaxation of the perfect supercell, and band edges in the primitive cell, in our DFT code (144 atoms): 21 s on 32 vCPUs (AMD EPYC)."]}